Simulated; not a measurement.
{"formula": "In2Zr2TiS6", "space_group": "C2/m", "property": "electric field gradients and quadrupole couplings", "method": {"name": "r²SCAN", "program": "dft", "known_error": "In our tests on 74 crystals, none a known magnet or with a U, 83 quadrupole couplings lay typically 10% from the measured ones, but small ones can be far off, and in four salts with nearly degenerate d orbitals Fe's Mössbauer splittings were mostly 1.6 to 3 times too large."}, "notes": ["The gradients are for atoms at rest. Vzz is the tensor's principal value of largest size. A coupling is the size of eQVzz/h, for the isotope's tabulated quadrupole moment Q (Stone, IAEA, INDC(NDS)-0833, 2021). A site's number counts its element's sites in the structure's order.", "Spin–orbit coupling is left out, which can move the gradients at and beside In. In our tests it moved some heavy elements' by next to nothing, and Bi's in Bi₂Se₃ by over half.", "The gradients are those of the magnetic state, whose order, uneven filling of the orbitals or slight distortion can give a site a gradient or an asymmetry that the structure's symmetry forbids. Where it makes a site's atoms differ, the largest is given. An NQR line leaves out the hyperfine field of that order, which would split it.", "The remaining notes are on the crystal's structure and ground state.", "Without a U, r²SCAN can turn an insulating sulfide or selenide with moments into a metal, as r²SCAN did GaV₄S₈ in our tests, though most such metals had no gap in HSE06 either.", "r²SCAN can give a metal moments that are too large, or that the real one lacks, and can choose the wrong order."], "caution": "Some of these results are doubtful; see the notes after them.", "values": {"sites": {"In": {"Vzz_1e21_V_per_m2": -3.22, "asymmetry": 0.24, "Vzz_axis": "at 41° to its shortest bond (to S)", "isotope": "115In", "quadrupole_coupling_size_MHz": 60.2, "highest_NQR_line_MHz": 9.98}, "Zr": {"Vzz_1e21_V_per_m2": -2.0, "asymmetry": 0.16, "isotope": "91Zr", "quadrupole_coupling_size_MHz": 8.49, "highest_NQR_line_MHz": 2.53}, "Ti": {"Vzz_1e21_V_per_m2": -2.85, "asymmetry": 0.82, "isotope": "49Ti", "quadrupole_coupling_size_MHz": 17.0, "highest_NQR_line_MHz": 3.38}, "S1": {"Vzz_1e21_V_per_m2": 2.0, "asymmetry": 0.24, "isotope": "33S", "quadrupole_coupling_size_MHz": 3.36, "highest_NQR_line_MHz": 1.7}, "S2": {"Vzz_1e21_V_per_m2": -2.92, "asymmetry": 0.68, "isotope": "33S", "quadrupole_coupling_size_MHz": 4.91, "highest_NQR_line_MHz": 2.64}}}, "structure": {"cell": {"a": 6.273, "b": 10.81, "c": 7.855, "beta": 105.7}, "sites": [["In", "4g", 0, 0.1674, 0], ["Zr", "4h", 0, 0.3299, 0.5], ["Ti", "2c", 0, 0, 0.5], ["S", "4i", 0.2568, 0, 0.3065], ["S", "8j", 0.2326, 0.1641, 0.6982]], "relaxed_in": "r²SCAN", "starting_structure": "a calculated one from the Alexandria database"}, "ground_state": {"method": "r²SCAN", "program": "dft", "energy_above_hull_meV_per_atom": 43, "magnetic_order": "antiferromagnetic"}, "notes_on_the_results": {"notes": ["By Löwdin's projections, In's p orbital along the axis of Vzz holds 0.36 electrons, and the two across it 0.31 each on average. These counts move charge from anions to cations, so they compare only between sites with like neighbours, and to about 0.03 electron. In our tests an imbalance of under 0.2 electron followed the gradient poorly.", "At Zr, Ti, S1 and S2, a coarser mesh of k-points may change the gradient by up to a quarter, or by 0.04 × 10²¹ V/m² where it is small.", "Where the asymmetry is near 1, Vzz's sign and axis say little.", "The remaining notes are on the crystal's structure and ground state.", "A non-collinear magnetic order, of which none was calculated, is likely to be lower."]}, "run_times": {"this_property": ["r²SCAN single point with electric field gradients, 2 runs (22 atoms, spin-polarised): 1.7 min (192 k-points) and 2.8 min (400 k-points) on 16 vCPUs (AMD EPYC).", "r²SCAN single point (22 atoms, 192 k-points, spin-polarised): 1.9 min on 16 vCPUs (AMD EPYC).", "Together these used 1.7 vCPU-hours."]}}